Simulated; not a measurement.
{"formula": "La5Sn3As", "space_group": "P6_3/mcm", "property": "Mössbauer parameters", "of": {"nucleus": "119Sn"}, "method": {"name": "r²SCAN", "program": "dft", "known_error": "In our tests its isomer shifts missed 27 measured ones by 0.12 mm/s on average, and its splittings were typically a quarter off, and too large for tin(II)."}, "notes": ["The parameters are for atoms at rest. Velocities are for the γ ray of 23.87 keV. The splitting has the sign of eQVzz, for the excited level's tabulated quadrupole moment Q of −132 mb (Stone, IAEA, INDC(NDS)-0833, 2021).", "The isomer shift is against CaSnO₃ or SnO₂, from the density at the nucleus by a straight line that is fitted to the measured shifts of 27 sites. How well it ranks similar crystals hasn't been tested.", "Spin–orbit coupling is left out, which can move the gradients at and beside Sn. In our tests it moved some heavy elements' by next to nothing, and Bi's in Bi₂Se₃ by over half."], "caution": "The crystal's structure or ground state is in some doubt; see the notes after the results.", "values": {"sites": {"Sn": {"isomer_shift_mm_per_s": 1.91, "quadrupole_splitting_mm_per_s": -0.9, "Vzz_1e21_V_per_m2": 10.8, "asymmetry": 0.01, "Vzz_axis": "along c"}}}, "structure": {"cell": {"a": 9.617, "c": 7.372}, "sites": [["La", "4d", "1/3", "2/3", 0], ["La", "6g", 0.2432, 0, 0.25], ["Sn", "6g", 0.5988, 0, 0.25], ["As", "2b", 0, 0, 0]], "relaxed_in": "r²SCAN", "starting_structure": "a guess, made by putting other elements into another crystal's structure, and relaxing or resizing it with learned potentials"}, "ground_state": {"method": "r²SCAN", "program": "dft", "energy_above_hull_meV_per_atom": 28, "magnetic_order": "none"}, "notes_on_the_results": {"notes": ["By Löwdin's projections, Sn's valence shell holds 1.44 s and 3.22 p electrons, of which the p orbital along the axis of Vzz holds 1.03 electrons, and the two across it 1.10 each on average. These counts move charge from anions to cations, so they compare only between sites with like neighbours, and to about 0.03 electron. In our tests an imbalance of under 0.2 electron followed the gradient poorly. In a few test crystals an s electron was worth about +3.6 mm/s of shift, and a p electron −0.4.", "The remaining notes are on the crystal's structure and ground state.", "The ground state's bands, in r²SCAN, touch or overlap only slightly, and that functional can close a real gap."]}, "run_times": {"this_property": ["r²SCAN single point with electric field gradients, 2 runs (18 atoms): 13 s (175 k-points) and 24 s (441 k-points) on 16 vCPUs (AMD EPYC).", "r²SCAN single point (18 atoms, 175 k-points): 26 s on 16 vCPUs (AMD EPYC).", "Together these used 17 vCPU-minutes."]}}